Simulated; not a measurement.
{"formula": "Cs3CeY2Te6", "space_group": "C2/m", "property": "electric field gradients and quadrupole couplings", "method": {"name": "r²SCAN+rVV10", "program": "dft", "known_error": "In our tests on 74 crystals, none a known magnet or with a U, 83 quadrupole couplings lay typically 10% from the measured ones, but small ones can be far off, and in four salts with nearly degenerate d orbitals Fe's Mössbauer splittings were mostly 1.6 to 3 times too large."}, "notes": ["The gradients are for atoms at rest. Vzz is the tensor's principal value of largest size. A coupling is the size of eQVzz/h, for the isotope's tabulated quadrupole moment Q (Stone, IAEA, INDC(NDS)-0833, 2021). A site's number counts its element's sites in the structure's order.", "Spin–orbit coupling is left out, which can move the gradients at and beside Ce and Te. In our tests it moved some heavy elements' by next to nothing, and Bi's in Bi₂Se₃ by over half.", "The gradients are those of the magnetic state, whose order, uneven filling of the orbitals or slight distortion can give a site a gradient or an asymmetry that the structure's symmetry forbids. Where it makes a site's atoms differ, the largest is given. An NQR line leaves out the hyperfine field of that order, which would split it.", "The remaining notes are on the crystal's structure and ground state.", "r²SCAN leaves the 4f electron of trivalent Ce at the Fermi level, which can make an insulator a metal. A partly filled 4f shell has several states in r²SCAN, and a calculation can end in one that is up to 0.1 eV per atom above the lowest.", "r²SCAN+rVV10 can choose the wrong magnetic order, or give one to a crystal that really has none."], "caution": "The crystal's structure or ground state is in some doubt; see the notes after the results.", "structure": {"cell": {"a": 7.907, "b": 13.695, "c": 9.239, "beta": 106.58}, "sites": [["Cs", "2a", 0, 0, 0], ["Cs", "4g", 0, 0.3364, 0], ["Ce", "2d", 0, 0.5, 0.5], ["Y", "4h", 0, 0.167, 0.5], ["Te", "4i", 0.2218, 0, 0.6923], ["Te", "8j", 0.2358, 0.3289, 0.6938]], "relaxed_in": "r²SCAN+rVV10", "starting_structure": "a calculated one from the Alexandria database"}, "values": {"sites": {"Cs1": {"Vzz_1e21_V_per_m2": -9.95, "asymmetry": 0.01, "Vzz_axis": "at 39° to its shortest bond (to Te)", "isotope": "133Cs", "quadrupole_coupling_size_MHz": 0.825, "highest_NQR_line_MHz": 0.177}, "Cs2": {"Vzz_1e21_V_per_m2": -9.86, "asymmetry": 0.01, "Vzz_axis": "at 43° to its shortest bond (to Te)", "isotope": "133Cs", "quadrupole_coupling_size_MHz": 0.818, "highest_NQR_line_MHz": 0.175}, "Ce": {"Vzz_1e21_V_per_m2": null}, "Y": {"Vzz_1e21_V_per_m2": 0.41, "asymmetry": 0.24}, "Te1": {"Vzz_1e21_V_per_m2": -3.11, "asymmetry": 0.6}, "Te2": {"Vzz_1e21_V_per_m2": -3.08, "asymmetry": 0.48}}}, "ground_state": {"method": "r²SCAN+rVV10", "program": "dft", "energy_above_hull_meV_per_atom": 3, "magnetic_order": "ferromagnetic", "kind_of_order_is_decided_in_this_method": false}, "notes_on_the_results": {"notes": ["In 10²¹ V/m², Vzz comes out as +1.67 (asymmetry 0.17) at Ce. That isn't given as a value, since the f shell may be partly filled, and this calculation can't be relied on for which of its orbitals are filled.", "The remaining notes are on the crystal's structure and ground state.", "The magnetic order is undecided, since the lowest states are too close to rank with confidence. The spins lie 7.9 Å or more apart and hardly couple, so they would be paramagnetic at all but the lowest temperatures.", "Beside the open 4f shell of trivalent Ce, the gap in r²SCAN+rVV10 usually opens at the 4f levels, and one of this size was typically a third of HSE06's in our tests."]}, "run_times": {"this_property": ["r²SCAN+rVV10 single point with electric field gradients (12 atoms, 96 k-points, spin-polarised): 2.6 min on 16 vCPUs (Intel Xeon)."]}}